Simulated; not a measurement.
{"formula": "Y5Ni2Sn", "space_group": "I4/mcm", "property": "relaxed structure and formation energy", "method": {"name": "r²SCAN", "program": "dft", "known_error": "On alloys and other crystals with few anions or none in our tests, it missed measured formation enthalpies by 0.05 eV per atom and volumes by 1.5% on average. Its competing phases and elements may have used any of our builds. Put on one zero, their energies agreed within 0.13 meV per atom in nine of ten, but about one magnetic run in fifty ended in another state."}, "notes": ["A learned potential took the relaxation's first steps, and DFT finished it. No distortion of lower symmetry was looked for, except any that an order of spins or orbitals brings, so the crystal may be unstable against one.", "The values with spin–orbit coupling rest on a further run, with no atom moved and the spins started along c. All the others leave it out.", "The hull is built from a list of measured and predicted phases of these elements, in the same method. Most of those were relaxed by a learned potential and then loosely by DFT, which in a few left the potential's cell as it was.", "In our tests the cohesive energies of 22 transition metals missed by 0.4 eV per atom on average, and a compound carries its elements' errors in proportion.", "The states at the Fermi level are averaged over about 0.1 eV.", "A label such as Y1 counts that element's sites, in the structure's order.", "The formation energy is relative to hcp Y (ferromagnetic in r²SCAN, unlike the real metal; the moments lower that metal by about 40 meV per Y atom), ferromagnetic fcc Ni and grey Sn.", "Our list of phases has no other structure of this formula, so none was compared.", "r²SCAN puts grey tin, the reference for Sn, about 0.1 eV per atom too far below white tin, the metal (against the real difference in Mehl et al., arXiv:2010.07168). So a metal's formation energy can be about 0.1 eV too high for each Sn atom, as our fit to measured intermetallics also finds, with a wide scatter. That changes its energy above the hull only where elemental Sn is a competing phase."], "caution": "Some of these results are doubtful; see the notes after them.", "values": {"formation_energy_eV_per_atom": -0.458, "energy_above_hull_meV_per_atom": 34, "cohesive_energy_eV_per_atom": 4.6, "band_gap_eV": 0.0, "states_at_fermi_level_per_eV_per_atom": 0.91, "unenhanced_sommerfeld_coefficient_mJ_per_K2_per_mol_of_atoms": 2.14, "density_g_per_cm3": 5.73, "volume_Å3_per_atom": 24.66, "magnetic_order": "ferromagnetic", "kind_of_order_is_decided_in_this_method": true, "net_moment_μB_per_formula_unit": 0.32, "formation_energy_with_spin_orbit_eV_per_atom": -0.459, "band_gap_with_spin_orbit_eV": 0.0, "states_at_fermi_level_with_spin_orbit_per_eV_per_atom": 0.9, "dimensions_of_bonding": 3, "is_polar": false, "nearest_neighbours_Å": {"Ni–Ni": 2.77, "Y–Ni": 2.87, "Y–Sn": 3.27}, "neighbours": {"Y1": "4 Ni at 3.03 Å, 2 Sn at 3.34 Å and 8 Y at 3.41 Å", "Y2": "3 Ni (2 at 2.87 and 1 at 2.94 Å), 2 Sn at 3.27 Å and 5 Y at 3.41 to 3.64 Å", "Ni": "1 Ni at 2.77 Å and 8 Y (4 at 2.87, 2 at 2.94 and 2 at 3.03 Å)", "Sn": "10 Y (8 at 3.27 and 2 at 3.34 Å)"}, "lowest_mixture_of_other_formulas": [{"formula": "Y12Ni6Sn", "space_group": "Im-3", "share_of_atoms": 0.731, "formation_energy_eV_per_atom": -0.38, "structure_is_by_analogy": true}, {"formula": "Y5Sn3", "space_group": "P6_3/mcm", "share_of_atoms": 0.231, "formation_energy_eV_per_atom": -0.866, "structure_is_from": "the Materials Project"}, {"formula": "YNi", "space_group": "Pnma", "share_of_atoms": 0.038, "formation_energy_eV_per_atom": -0.374, "structure_is_from": "the Materials Project"}], "energy_above_that_mixture_meV_per_atom": 34}, "structure": {"cell": {"a": 7.684, "c": 13.367}, "sites": [["Y", "4c", 0, 0, 0], ["Y", "16l", 0.1594, 0.6594, 0.1357], ["Ni", "8h", 0.3725, 0.8725, 0], ["Sn", "4a", 0, 0, 0.25]], "relaxed_in": "r²SCAN", "before_relaxation": {"source": "a calculated one from the Alexandria database", "space_group": "I4/mcm", "cell": {"a": 7.711, "c": 13.37}, "sites": [["Y", "4c", 0, 0, 0], ["Y", "16l", 0.159, 0.659, 0.1371], ["Ni", "8h", 0.3726, 0.8726, 0], ["Sn", "4a", 0, 0, 0.25]]}}, "notes_on_the_results": {"notes": ["The relaxed crystal is itself among the listed phases, one from Alexandria.", "DFT often gives a metal weak moments that the real one lacks, so this one's may not be real."]}, "run_times": {"relaxation_and_ground_state": ["The learned potential PET-OMat, first guess at the structure, which DFT may not use (16 atoms): 7 s on 4 vCPUs (AMD EPYC).", "r²SCAN single point, 3 runs (16 atoms): from 34 s (5×5×5 k-mesh, light settings) to 50 s (3×3×3 k-mesh, spin-polarised) on 4 vCPUs (Intel Xeon), summing to 2.1 min.", "r²SCAN single point, 8 runs (16 atoms, spin-polarised): from 11 s to 3.8 min (both of those: 5×5×5 k-mesh, light settings) on 16 vCPUs, summing to 8.4 min.", "r²SCAN relaxation, 2 runs (16 atoms, 4 steps): 12 s (5×5×5 k-mesh) and 2.2 min (245 k-points, spin-polarised) on 16 vCPUs (Intel Xeon).", "r²SCAN single point with band energies (16 atoms, 245 k-points, bands at 70 k-points, spin-polarised): 97 s on 16 vCPUs (Intel Xeon).", "r²SCAN single point with density of states (16 atoms, 75 k-points, 600-point k-mesh for the density of states, spin-polarised): 32 s on 16 vCPUs (Intel Xeon).", "r²SCAN+SOC single point with density of states (16 atoms, 75 k-points, 600-point k-mesh for the density of states): 3.0 min on 16 vCPUs (Intel Xeon).", "Together these used 4.4 vCPU-hours."]}}